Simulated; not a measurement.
{"what": "Modifying a surface, as before an etch: N replaced by 3 F, on bare GaN(10-10)", "coverage": "1 exchange in the cell, which is 1.0 per nm², or 1/6 for each (1×1) cell of the unreconstructed face", "series": "The coverage changes, through 1, 2, 3, 4 and 6 in the cell.", "method": "Plane-wave PAW DFT in our DFT code, with a smooth cutoff centred on 570 eV, a Γ-centred 2×2 mesh, a dipole correction, and Gaussian smearing of 0.02 eV, extrapolated to zero. Slabs and gases were relaxed in r²SCAN+rVV10. RPBE, rev-vdW-DF2 and HSE06 are single points on the r²SCAN+rVV10 structures and lattice, and of those only rev-vdW-DF2 has dispersion. The cell keeps the untreated lattice, so a modified layer can be strained. Energies have no zero-point, thermal or spin–orbit terms, and none is a barrier. Each slab's energy had a search for lower electronic states, spin-polarised ones included (a lighter one in HSE06). Each gas is the lowest of a few shapes, in each functional's own lowest spin, which needn't be the measured ground state.", "starting_surface": "Ga₄₈N₄₈, over 98.6 Å². The slab was cut from the bulk crystal, with 4 bilayers and a bare, relaxed back. The lowest 2 are held.", "search": "Basin hopping with short anneals, on the learned potentials PET-MAD-XS and PET-MAD-S (1.6), which have no spin, tried 5,532 structures, with the added atoms on the surface, in its bonds and beneath it. The lowest structures on like materials and with other added elements were also tried here, first on a learned potential. The surface's own atoms could move, but none was added or lost beyond the exchange, which fixes only the net composition. A structure didn't count if a molecule had come off, if two like added atoms had bonded, if one lay among the held atoms, or if it stood over 6 Å above the starting top. DFT calculated 8 of them and relaxed 4, with PET-MAD-S choosing the optimiser's steps. The lowest in this cell needn't be the real surface's form, nor one that it can reach.", "known_errors": "This surface's values haven't been checked against measurements. On elemental metals, r²SCAN+rVV10 overbound 14 measured adatoms by a mean 12% of their bonds (0.41 eV), and RPBE erred by 5%. Against nine measured enthalpies of reactions among main-group gases, the bare electronic energies were off by a mean 2% (0.16 eV) in r²SCAN+rVV10, 8% in RPBE, 5% in rev-vdW-DF2 and 2% in HSE06. Against four of tungsten's fluorides, which also lack spin–orbit coupling, r²SCAN+rVV10 overbound by a mean 7% (0.9 eV). Removal energies haven't been checked against measurements, and aren't etch rates. They can jump by several eV between coverages, with how well the hole heals. Of about 1,600 whose remaining atoms another calculation also reached, a fifth were over 10% lower with the rest in its lowest known form. RPBE's removal energies can be far below the others'. In one test each on Si, TiN and HfO₂, relaxing the slabs in RPBE at its own volume raised them by 1, 5 and 19% (up to 0.65 eV), which closed under a fifth of that difference. A second search, twice as hard and from another seed, ended over 0.05 eV a cell above or below the first in 3 of 78 plain overlayers, and in 33 of 76 rebuilt layers. Those 33 differed by a median 3% of the mean reaction energy (0.04 eV), and four by over 10%. On the same structures and one k-point, VASP differed from our DFT code by a mean 0.7% in both 173 reaction energies (0.01 eV) and 100 removal energies (0.03 eV).", "lowest_structure_in_r²SCAN+rVV10": "The added atoms lie on the surface, and break none of its back bonds. New bonds among the surface's own atoms: 1 Ga–N.", "reaction_energies_eV (negative is downhill)": [{"reaction": "N(surface) + 3 HF(g) → 3 F(surface) + NH₃(g)", "mean_from_the_starting_surface": {"r²SCAN+rVV10": -4.31, "RPBE": -3.62, "rev-vdW-DF2": -3.8, "HSE06": -3.98}, "methods_on_its_sign": "they agree"}, {"reaction": "N(surface) + 3/2 F₂(g) → 3 F(surface) + 1/2 N₂(g)", "mean_from_the_starting_surface": {"r²SCAN+rVV10": -11.75, "RPBE": -10.91, "rev-vdW-DF2": -11.09, "HSE06": -11.6}, "methods_on_its_sign": "they agree"}], "taking_off_an_atom": {"about": "The energy to take one atom of the surface into the gas, alone or with ligands from within 5 Å. PET-MAD-S ranked up to 12 unlike atoms that have enough within that reach, mostly with only their own and the nearest others, and DFT relaxed what the easiest of those left behind. That had no further search, so each value is an upper bound on its reaction's energy in this cell. A lone atom was taken from a modified site. Bonds and moves are net changes, since a like atom can drop into the hole. Only these products were tried.", "from_this_surface": [{"leaves_as": "GaF₃(g)", "its_unpaired_electrons_in_r²SCAN+rVV10": 0, "energy_eV": {"r²SCAN+rVV10": 6.6, "RPBE": 4.74, "rev-vdW-DF2": 5.8, "HSE06": 5.98}, "methods_on_the_sign": "they agree", "bonds_cut": {"Ga–N": 3, "Ga–F": 3}, "its_ligands": "It had 1 of its 3 ligands, and took 2 from other atoms.", "atoms_tried": 3, "largest_move_of_the_rest_Å": 0.37}]}, "the_modified_layer": {"about": "All in r²SCAN+rVV10, as means over each group. For the surface's own atoms, two numbers are the values before and after the modification. Bonds are judged by distance. A back bond joins two of the starting surface's atoms, other than H and terminal groups, and counts as broken once it's 25% longer or another atom has gone into it. ICOHP (more negative for a stronger covalent bond, and not a bond energy) and the bond order ICOBI come from our DFT code's own, still provisional projection, and compare only between bonds of the same elements. Bader's charges are left out where their basins are in doubt. Löwdin's depend on the projection, and show only trends.", "added_atoms": [{"atoms": "2 F, bonded to 1 Ga", "height_over_those_Å": 1.62, "Bader_charge_e": -0.74, "Löwdin_charge_e": -0.49, "F–Ga": {"length_Å": 1.752, "ICOHP_eV": -7.25, "ICOBI": 0.69}}, {"atoms": "1 F, bonded to 2 Ga", "height_over_those_Å": 0.69, "Bader_charge_e": -0.78, "Löwdin_charge_e": -0.41, "F–Ga": {"length_Å": 1.916, "ICOHP_eV": -4.58, "ICOBI": 0.4}}], "lowest_and_highest_added_atom_over_the_starting_top_Å": [-0.2, 1.81], "mean_distance_to_the_nearest_like_added_atom_Å": {"F": 3.15}, "the_surface's_atoms": [{"atoms": "4 Ga, bonded to 1 F of the added atoms", "rise_Å": 0.15, "Bader_charge_e": [1.62, 1.78], "change_of_Löwdin_charge_e": 0.14, "back_bonds_an_atom": {"before": 3.5, "kept": 2.8, "lost_in_the_exchange": 0.8, "new": {"N": 0.2}}, "kept_back_bonds": {"to": "N", "length_Å": [1.919, 1.934], "ICOHP_eV": [-5.96, -5.75], "ICOBI": [0.715, 0.68]}}], "broken_back_bonds_in_the_cell": 0}, "levels_eV": {"about": "The edges are the highest filled and lowest empty levels on the mesh, from the vacuum over the top face. The whole slab's are often states of its untreated back, so the upper half's take only levels with a third or more of their weight above about the starting slab's middle, and can jump by 1 eV or more as a level crosses that share. They are a thin slab's, which may be surface states, and aren't the bulk's ionisation energy or electron affinity.", "edges": {"r²SCAN+rVV10": {"before": {"whole_slab": [-5.87, -3.91], "upper_half": [-5.87, -3.91]}, "after": {"whole_slab": [-7.17, -5.09], "upper_half": [-7.2, -5.09]}}, "HSE06": {"before": {"whole_slab": [-6.27, -3.46], "upper_half": [-6.27, -3.46]}, "after": {"whole_slab": [-7.66, -4.72], "upper_half": [-7.69, -4.72]}}}, "rise_of_the_vacuum_level_over_the_held_atoms'_potential": {"r²SCAN+rVV10": 1.27, "RPBE": 1.26, "rev-vdW-DF2": 1.23, "HSE06": 1.36}}, "other_structures": {"others_that_r²SCAN+rVV10_relaxed_to_within_0.01_to_0.2_eV_a_cell": 1}, "structure": {"about": "Relaxed in r²SCAN+rVV10, in Cartesian Å, and without its 48 deepest atoms.", "cell": [[10.845, 0.0, 0.0], [-4.937, 9.095, 0.0], [0.0, 0.0, 29.0]], "added": ["F 3.09 4.29 12.94", "F 0.70 8.70 12.83", "F 1.97 6.35 10.94"], "others": ["Ga 3.39 3.74 11.32", "Ga 5.30 0.22 11.22", "N -0.74 4.77 11.13", "N 4.78 7.77 11.13", "N 7.31 3.22 11.13", "N 1.69 0.17 11.13", "N 4.38 1.91 11.03", "Ga 0.12 3.19 10.92", "Ga 5.64 6.18 10.92", "Ga 8.15 1.64 10.91", "Ga -2.37 7.70 10.91", "Ga -2.45 4.54 10.35", "Ga 5.90 9.08 10.35", "N 7.44 6.24 10.28", "N -0.91 1.71 10.28", "N -0.59 7.85 10.26", "N 7.06 0.22 10.26", "N 1.88 3.18 10.25", "N 4.69 4.71 10.25", "Ga 0.21 6.10 10.25", "Ga 3.15 7.70 10.25", "Ga 5.70 3.02 10.19", "Ga 2.73 1.41 10.19", "N 0.63 5.53 8.42", "N 3.39 7.03 8.42", "Ga 1.58 3.82 8.42", "Ga 4.32 5.31 8.42", "N -2.17 4.00 8.41", "N 6.20 8.54 8.41", "Ga 7.13 6.84 8.37", "Ga -1.24 2.29 8.37", "Ga -0.91 8.36 8.36", "Ga 6.80 0.76 8.36", "N 5.90 2.47 8.33", "N 3.09 0.94 8.33", "Ga 4.52 8.34 7.50", "Ga -1.07 5.30 7.50", "N 0.47 2.49 7.49", "N 6.03 5.51 7.49", "Ga 1.72 6.83 7.49", "Ga 6.99 3.81 7.49", "Ga 1.37 0.76 7.49", "Ga 4.18 2.28 7.49", "N 8.52 0.96 7.49", "N -2.00 7.02 7.49", "N 3.25 4.00 7.48", "N 0.79 8.53 7.47"]}, "run_times": ["r²SCAN+rVV10 relaxation of the starting surface in our DFT code, with other functionals' single points (96 atoms): 776 s on 16 vCPUs (AMD EPYC).", "r²SCAN+rVV10 relaxations of a gas in our DFT code, with other functionals' single points, 5 runs (2 to 4 atoms): 56 to 1,851 s each on 8 vCPUs (AMD EPYC, Intel Xeon).", "relaxations with the treatment undone, on the learned potential PET-MAD-S (1.6): 184 s on 16 vCPUs (Intel Xeon).", "HSE06 single points in our DFT code, from r²SCAN+rVV10's states, 2 runs (96 to 98 atoms): 29 to 52 s each on one H100.", "basin hopping on the learned potentials PET-MAD-XS and PET-MAD-S (1.6), 2 runs (98 atoms): 911 to 959 s each on 16 vCPUs (AMD EPYC).", "r²SCAN+rVV10 relaxations of a coverage's candidates in our DFT code, with other functionals' single points (98 atoms): 849 s on 16 vCPUs (AMD EPYC).", "relaxations with a learned potential, and not DFT, 2 runs (98 atoms): 1 s each on one shared H100.", "r²SCAN+rVV10 relaxations of the surfaces that products leave behind, in our DFT code, with other functionals' single points (94 atoms): 699 s on 16 vCPUs (Intel Xeon)."]}